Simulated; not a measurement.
{"formula": "AcFePtO6", "space_group": "P312", "property": "magnetic ordering temperature, exchange couplings and magnons", "method": {"name": "r²SCAN+U (U = 2.5 eV on Fe) fit to collinear orders' energies, with a classical Monte Carlo", "program": "The DFT code and UppASD 6.0.2", "known_error": "On oxides and fluorides with a U it was mostly too low, and came within a quarter of the measured ordering temperature for 7 of 9 in our first test but only 1 of 11 in a second, where it gave 0.1 to 2 times the measured one, and it was far too high for a ferromagnetic iodide."}, "notes": ["The couplings are from the energies of collinear orders, with the relaxed crystal held. 16 runs were made, in cells of up to 36 atoms. The k-meshes have 36 to 108 points.", "The magnons are from linear spin-wave theory without anisotropy.", "The Curie–Weiss temperature is much rougher than an ordering temperature, and can have the wrong sign where couplings compete.", "A coupling's neighbours are the number of such pairs that an atom of its first site has, on average.", "With the same couplings, quantum spins S would have mean-field and Curie–Weiss temperatures (S + 1)/S times as large as these classical ones.", "With a U the couplings and magnons may still be too strong. Classical spins order too low, which can hide that in the temperature.", "The values leave out spin–orbit coupling.", "The remaining notes are on the crystal's structure and ground state.", "In our tests on oxides, the gap in r²SCAN with a U missed measured ones by 0.5 eV on average, and was about as often too wide as too narrow.", "With spin–orbit coupling a gap in r²SCAN+U is usually too narrow, so it needn't be nearer the real one than the gap without.", "r²SCAN+U can choose the wrong magnetic order, or give one to a crystal that really has none."], "caution": "Some of these results are doubtful; see the notes after them.", "structure": {"cell": {"a": 5.136, "c": 5.34}, "sites": [["Fe", "1a", 0, 0, 0], ["Pt", "1c", "1/3", "2/3", 0], ["Ac", "1f", "2/3", "1/3", 0.5], ["O", "6l", 0.0301, 0.3163, 0.1981]], "relaxed_in": "r²SCAN+U (U = 2.5 eV on Fe)", "starting_structure": "a calculated one from the Alexandria database"}, "values": {"neel_temperature_K": 25, "mean_field_temperature_K": 35, "curie_weiss_temperature_K": 26, "model_keeps_the_order": true, "magnon_bandwidth_meV": 8.6, "fastest_magnon_speed_km_per_s": 1.2, "slowest_magnon_speed_km_per_s": 0.66, "mean_spins_with_what_they_induce_μB": {"Fe": 3.0}, "chief_couplings": [{"pair": "Fe–Fe", "distance_Å": 5.14, "neighbours": 6, "spins": "parallel", "J_meV": 1.31}, {"pair": "Fe–Fe", "distance_Å": 5.34, "neighbours": 2, "spins": "opposed", "J_meV": -0.32}, {"pair": "Fe–Fe", "distance_Å": 7.41, "neighbours": 6, "spins": "opposed", "J_meV": -0.29}, {"pair": "Fe–Fe", "distance_Å": 7.41, "neighbours": 6, "spins": "opposed", "J_meV": 0.19}]}, "ground_state": {"method": "r²SCAN+U", "program": "dft", "energy_above_hull_meV_per_atom": 108, "magnetic_order": "antiferromagnetic"}, "notes_on_the_results": {"notes": ["They are fitted to E = −Σ J e·e over pairs of unit vectors, so a positive J favours parallel spins. There are 5 couplings, out to 8.9 Å, which take in those of longer bonds. Of the couplings, 1 is too small to tell from none, and taken as none. The fit misses the energies by 0.08 meV per spin, where those energies span 6.8 meV per spin. So large a misfit could hide weak couplings that matter, so the results are rough.", "All of one atom's couplings add up to: Fe +9.06 meV. In such a sum each counts as positive where it favours this order. In the model, parallel spins lie 1.2 meV per spin above this order, with the structure held.", "In the model this order is stable against every small turn, so no spiral, canting or other order lies lower."]}, "run_times": {"this_property": ["r²SCAN+U single point, 2 runs (18 atoms, 108 k-points, spin-polarised): 93 s to 2.4 min each on 4 vCPUs (Intel Xeon).", "r²SCAN+U single point, 14 runs (spin-polarised): from 28 s (18 atoms, 90 k-points) to 3.4 min (36 atoms, 45 k-points) on 16 vCPUs, summing to 24 min.", "UppASD, classical Heisenberg Monte Carlo temperature scan with the model's ground state and spin waves (2 spins and 20 couplings per cell, supercells of some thousands of spins): 17 s on 16 vCPUs (Intel Xeon).", "Together these used 6.6 vCPU-hours."]}}